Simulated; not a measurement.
{"material": "amorphous SiO₂/largely crystalline HfO₂ with an oxide layer of 75% Yb and 25% In", "family": "dipole layers between amorphous silica and largely crystalline hafnia", "design": {"dopant": "Yb", "codopant": "In", "share": 25}, "added_cations_1e14_per_cm2": {"In": 1.81, "Yb": 5.44}, "method": "Learned potentials made this structure. NEP89 quenched the two films, and PET-MAD relaxed them, and then, with every mass set to 25 u, melted the middle of the stack at 5000 K, held it at 3200 K for 4.5 ps, cooled it to 1400 K in 9 ps and then to 100 K, and relaxed it. r²SCAN in VASP at 420 eV (PAW, Γ point, dipole correction) then relaxed it for up to 12 steps, towards 0.12 eV/Å. Atoms tagged 0 stayed where the potentials put them, and those tagged 2 moved as one body. A threshold shift is the vacuum step of a blank, which is the same stack with a layer of HfO₂, less this stack's. The learned potential is poor for open 4f shells, so it melted Lu in place of Yb, and only the DFT relaxation tells the two apart. There Yb is trivalent, with its 4f electrons held in the core, so their levels are left out of the gap. Our DFT code has no PAW file of Eu, Gd or Yb with 4f in the core, so VASP calculated these cells. The undoped ones are our DFT code's.", "check_against_measurements": "This method missed its check: for six elements, differences between mean shifts were 0.32 V off, where 0.25 was allowed and predicting no change gives 0.44. That supports a large change's direction, and not its size. The other quantities are unchecked. No measured shift was compared for In. No measured shift was compared for Yb.", "limits": "There is no silicon channel, gate metal or fixed charge, and the layer was put at the interface by hand. The potentials have no explicit long-range electrostatics. PET-MAD's energies favour large dipoles more than r²SCAN's do, so it probably exaggerates differences between layers. The slab's free faces can set its gap. The melt's height is fixed by an assumed volume for each oxide, which the added thickness mostly repeats.", "note": "This is one small glass. Its step scatters from glass to glass by 0.6 to 1.2 V, depending on the layer, so only the mean of many is a prediction. A state's shares are of its weight inside VASP's PAW spheres, and another division would give other shares.", "zero_of_the_shifts": "The blank only adds HfO₂ to HfO₂, which should shift nothing, yet its vacuum step lies 0.26 ± 0.05 V from that of the stack with no layer, for an unknown cause. So the zero of these shifts is unsure by about that much, and those from the blank were mostly more negative than the measured ones. This layer's mean shift is negative from the blank and positive from the stack with no layer, so the calculation doesn't show which way it moves a threshold.", "threshold_shift_of_all_cells_V": {"mean": -0.165, "standard_error": 0.072, "cells": 125, "mean_from_the_stack_with_no_layer": 0.103}, "r2SCAN": {"vacuum_step_hafnia_less_silica_eV": -1.061, "slab_gap_eV": 4.19, "highest_filled_state_shares": {"Si": 0.0, "O": 0.95, "Hf": 0.05, "Yb": 0.0, "In": 0.0}, "lowest_empty_state_shares": {"Si": 0.01, "O": 0.35, "Hf": 0.19, "Yb": 0.17, "In": 0.27}, "threshold_shift_V": -0.467, "largest_force_left_eV_per_angstrom": 0.112, "dopants": {"In": {"effective_coordination_number": 4.64, "oxygen_bond_angstrom": 2.124, "share_of_its_oxygens_on_Si": 0.22, "share_of_its_oxygens_on_Hf": 0.78}, "Yb": {"effective_coordination_number": 5.67, "oxygen_bond_angstrom": 2.229, "share_of_its_oxygens_on_Si": 0.48, "share_of_its_oxygens_on_Hf": 0.55}}, "Si_O_Si_bridges": 41, "oxygens_on_one_Si": 14, "O_O_bonds": 0}, "structure_from_the_learned_potentials": {"cell_angstrom": [10.5, 10.5, 29.0], "elements": "Si O O O O O O O O O Si O Si O O Si Si Si O O O O Si O O O O O Si O O Si O O O Si Si O O O O O O O O Si O Si O O Si Si Si O Si Si Si Si O O Si O O Si O O O Si O O Si O O O Hf Hf Hf O O Hf Hf O O O O Hf O O O Hf O O Hf O O O Hf O O Hf Hf Hf O Hf O O O O Hf O Hf O O O Hf Hf O O O O Hf O Hf O Hf O O O O Hf O O O O O O O Hf O O O O Hf Hf O Yb O O O O O In Yb O O O Yb In O O O Yb Yb Yb", "tags": "10111111100010110000100100100100111111000100100010111111100011001100011121121111111122221112121212122121122122222111212221212212122211211121122211111111111111111111", "positions_angstrom": [[6.552, 3.955, 11.366], [1.604, 3.578, 8.58], [8.884, 1.543, 9.823], [0.089, 4.503, 10.672], [7.958, 4.77, 11.266], [0.199, 7.935, 9.515], [6.913, 2.357, 11.324], [5.743, 4.477, 10.055], [8.514, 0.288, 12.135], [5.848, 6.997, 8.942], [1.526, 3.075, 7.047], [8.261, 9.441, 5.315], [9.432, 4.405, 11.791], [1.726, 1.472, 6.981], [9.415, 8.038, 11.801], [8.898, 10.16, 13.581], [8.939, 3.014, 5.962], [4.393, 4.19, 6.989], [9.164, 0.213, 7.438], [5.529, 4.785, 5.93], [3.48, 0.545, 10.332], [5.599, 0.946, 6.144], [9.341, 0.075, 5.821], [9.304, 2.81, 12.241], [7.541, 5.536, 7.5], [2.897, 3.779, 6.383], [8.723, 0.947, 14.571], [0.413, 10.182, 5.559], [8.28, 0.438, 8.759], [3.054, 8.606, 12.205], [4.138, 5.215, 8.221], [7.196, 8.347, 5.948], [2.691, 4.253, 10.989], [8.482, 9.544, 9.636], [1.071, 10.115, 10.47], [2.033, 1.797, 14.018], [1.394, 8.976, 9.341], [5.066, 7.329, 13.107], [1.435, 9.415, 7.799], [3.192, 10.084, 5.911], [8.231, 4.339, 5.258], [9.64, 5.241, 13.192], [5.116, 2.912, 7.684], [6.744, 0.899, 8.474], [8.378, 6.917, 9.682], [7.1, 5.345, 5.94], [7.702, 2.66, 6.985], [7.386, 6.855, 8.444], [5.146, 8.979, 10.711], [7.171, 6.848, 5.26], [1.44, 3.68, 10.194], [4.936, 5.771, 9.52], [2.026, 0.803, 11.017], [5.678, 4.27, 12.663], [4.099, 9.687, 9.655], [9.232, 8.198, 10.212], [8.41, 1.714, 11.374], [1.708, 10.411, 6.543], [7.702, 8.119, 7.477], [9.097, 1.572, 5.17], [4.72, 7.12, 14.717], [3.826, 5.726, 14.78], [4.488, 10.1, 8.14], [6.295, 1.896, 7.282], [2.941, 8.526, 9.543], [0.574, 2.362, 14.457], [5.653, 8.899, 5.965], [4.717, 10.113, 6.531], [10.487, 3.394, 6.472], [1.244, 2.136, 10.646], [4.382, 7.903, 11.706], [4.243, 6.445, 10.884], [4.658, 5.973, 23.83], [1.041, 2.508, 20.147], [6.34, 4.656, 16.17], [6.096, 9.476, 22.303], [9.923, 6.028, 17.166], [9.449, 2.313, 16.693], [2.188, 0.86, 12.656], [10.383, 2.718, 18.468], [2.238, 7.52, 19.59], [9.374, 7.307, 15.644], [0.644, 0.607, 18.047], [6.786, 5.985, 20.1], [2.216, 5.975, 23.779], [0.846, 2.475, 22.298], [9.908, 9.475, 23.83], [4.982, 0.726, 22.012], [3.399, 5.942, 19.166], [5.014, 2.517, 18.332], [6.197, 9.572, 20.202], [10.23, 7.725, 22.015], [7.649, 8.37, 16.22], [4.983, 7.724, 22.016], [3.629, 2.716, 19.702], [10.232, 4.226, 22.014], [10.195, 9.208, 18.49], [2.216, 2.475, 23.771], [9.057, 9.82, 16.827], [8.762, 4.224, 23.407], [6.099, 2.475, 22.308], [7.692, 4.152, 19.711], [9.908, 5.974, 23.83], [7.236, 7.905, 19.578], [4.478, 3.731, 16.759], [4.982, 4.224, 22.016], [2.258, 0.723, 21.816], [1.052, 5.889, 20.244], [0.847, 5.976, 22.304], [2.216, 9.479, 23.776], [3.51, 4.222, 23.404], [7.467, 2.478, 23.786], [7.51, 4.22, 21.823], [9.426, 4.604, 18.689], [2.374, 4.329, 19.72], [9.853, 7.332, 13.651], [7.51, 0.73, 21.823], [1.613, 3.768, 17.899], [7.509, 7.725, 21.822], [4.657, 9.474, 23.827], [3.51, 0.723, 23.402], [6.297, 2.518, 20.18], [6.096, 5.974, 22.306], [7.041, 3.1, 15.215], [3.511, 7.723, 23.405], [7.466, 9.478, 23.776], [3.307, 9.034, 18.797], [2.26, 4.226, 21.817], [1.012, 9.356, 20.102], [8.761, 7.724, 23.406], [9.91, 2.473, 23.827], [10.23, 0.724, 22.012], [8.68, 9.575, 19.709], [0.814, 7.529, 18.024], [4.657, 2.472, 23.83], [3.95, 0.894, 17.814], [6.573, 4.041, 18.071], [7.456, 0.72, 19.77], [7.467, 5.976, 23.778], [8.284, 5.114, 16.274], [6.258, 8.183, 17.843], [2.259, 7.724, 21.821], [0.847, 9.475, 22.302], [8.762, 0.724, 23.406], [10.469, 9.717, 13.904], [2.187, 9.131, 13.965], [8.107, 8.837, 14.102], [2.953, 3.15, 14.046], [6.315, 9.912, 15.891], [3.902, 8.386, 15.353], [8.694, 7.53, 18.157], [4.651, 9.483, 17.226], [3.728, 4.785, 12.691], [8.799, 2.263, 19.645], [2.22, 0.601, 15.134], [6.129, 6.738, 15.496], [2.445, 0.632, 19.471], [7.364, 1.207, 16.087], [6.617, 1.179, 18.001], [1.217, 7.289, 13.942], [0.445, 4.928, 15.857], [0.073, 0.659, 15.825], [2.547, 4.316, 15.92], [9.335, 3.65, 14.906]]}, "structure_after_r2SCAN": {"cell_angstrom": [10.5, 10.5, 29.0], "elements": "Si O O O O O O O O O Si O Si O O Si Si Si O O O O Si O O O O O Si O O Si O O O Si Si O O O O O O O O Si O Si O O Si Si Si O Si Si Si Si O O Si O O Si O O O Si O O Si O O O Hf Hf Hf O O Hf Hf O O O O Hf O O O Hf O O Hf O O O Hf O O Hf Hf Hf O Hf O O O O Hf O Hf O O O Hf Hf O O O O Hf O Hf O Hf O O O O Hf O O O O O O O Hf O O O O Hf Hf O Yb O O O O O In Yb O O O Yb In O O O Yb Yb Yb", "tags": "10111111100010110000100100100100111111000100100010111111100011001100011121121111111122221112121212122121122122222111212221212212122211211121122211111111111111111111", "positions_angstrom": [[6.529, 3.942, 11.355], [1.604, 3.578, 8.58], [8.887, 1.577, 9.78], [0.052, 4.511, 10.59], [7.924, 4.768, 11.224], [0.203, 7.923, 9.502], [6.905, 2.349, 11.312], [5.701, 4.465, 10.06], [8.545, 0.279, 12.032], [5.848, 6.997, 8.942], [1.526, 3.075, 7.047], [8.261, 9.441, 5.315], [9.411, 4.424, 11.718], [1.726, 1.472, 6.981], [9.41, 8.063, 11.773], [8.9, 10.128, 13.471], [8.939, 3.014, 5.962], [4.393, 4.19, 6.989], [9.164, 0.213, 7.438], [5.529, 4.785, 5.93], [3.475, 0.56, 10.305], [5.599, 0.946, 6.144], [9.341, 0.075, 5.821], [9.297, 2.836, 12.199], [7.541, 5.536, 7.5], [2.897, 3.779, 6.383], [8.728, 0.935, 14.44], [0.413, 10.182, 5.559], [8.28, 0.438, 8.759], [3.098, 8.641, 12.168], [4.138, 5.215, 8.221], [7.196, 8.347, 5.948], [2.648, 4.286, 10.977], [8.488, 9.544, 9.617], [1.071, 10.114, 10.448], [2.047, 1.803, 13.969], [1.398, 8.963, 9.332], [5.11, 7.339, 13.041], [1.435, 9.415, 7.799], [3.192, 10.084, 5.911], [8.231, 4.339, 5.258], [9.65, 5.266, 13.098], [5.116, 2.912, 7.684], [6.744, 0.899, 8.474], [8.381, 6.913, 9.677], [7.1, 5.345, 5.94], [7.702, 2.66, 6.985], [7.386, 6.855, 8.444], [5.177, 8.995, 10.671], [7.171, 6.848, 5.26], [1.416, 3.687, 10.178], [4.93, 5.774, 9.512], [2.02, 0.81, 10.986], [5.669, 4.272, 12.66], [4.1, 9.695, 9.646], [9.234, 8.202, 10.186], [8.414, 1.726, 11.332], [1.708, 10.411, 6.543], [7.702, 8.119, 7.477], [9.097, 1.572, 5.17], [4.712, 7.125, 14.633], [3.796, 5.751, 14.682], [4.488, 10.1, 8.14], [6.295, 1.896, 7.282], [2.948, 8.523, 9.535], [0.588, 2.379, 14.382], [5.653, 8.899, 5.965], [4.717, 10.113, 6.531], [10.487, 3.394, 6.472], [1.234, 2.146, 10.64], [4.412, 7.923, 11.663], [4.228, 6.46, 10.858], [4.602, 5.96, 23.613], [0.994, 2.499, 19.958], [6.317, 4.625, 15.991], [6.041, 9.463, 22.086], [9.862, 6.008, 17.033], [9.422, 2.313, 16.543], [2.193, 0.85, 12.62], [10.311, 2.698, 18.314], [2.178, 7.508, 19.374], [9.335, 7.297, 15.525], [0.583, 0.588, 17.902], [6.738, 5.965, 19.892], [2.16, 5.962, 23.562], [0.79, 2.462, 22.081], [9.853, 9.462, 23.612], [4.926, 0.713, 21.795], [3.3, 5.926, 18.881], [4.973, 2.518, 18.157], [6.146, 9.563, 20.002], [10.175, 7.712, 21.798], [7.62, 8.363, 16.062], [4.927, 7.711, 21.799], [3.587, 2.756, 19.505], [10.176, 4.213, 21.797], [10.131, 9.186, 18.33], [2.16, 2.462, 23.554], [9.026, 9.798, 16.674], [8.706, 4.21, 23.19], [6.044, 2.462, 22.091], [7.634, 4.129, 19.515], [9.853, 5.961, 23.612], [7.198, 7.89, 19.4], [4.447, 3.711, 16.58], [4.926, 4.21, 21.798], [2.202, 0.709, 21.599], [1.001, 5.885, 20.036], [0.792, 5.963, 22.086], [2.16, 9.465, 23.559], [3.454, 4.209, 23.187], [7.411, 2.464, 23.568], [7.454, 4.207, 21.606], [9.372, 4.577, 18.527], [2.313, 4.32, 19.517], [9.878, 7.322, 13.579], [7.454, 0.717, 21.606], [1.541, 3.741, 17.724], [7.453, 7.711, 21.605], [4.601, 9.461, 23.61], [3.454, 0.71, 23.184], [6.241, 2.496, 19.976], [6.04, 5.96, 22.088], [7.033, 3.092, 15.033], [3.455, 7.71, 23.188], [7.411, 9.465, 23.559], [3.249, 9.035, 18.636], [2.204, 4.213, 21.6], [0.957, 9.33, 19.912], [8.706, 7.711, 23.189], [9.854, 2.46, 23.61], [10.175, 0.711, 21.794], [8.621, 9.576, 19.528], [0.764, 7.532, 17.829], [4.602, 2.459, 23.613], [3.91, 0.89, 17.697], [6.541, 4.007, 17.877], [7.397, 0.702, 19.572], [7.411, 5.963, 23.561], [8.245, 5.106, 16.121], [6.246, 8.211, 17.676], [2.204, 7.711, 21.604], [0.791, 9.462, 22.085], [8.707, 0.711, 23.189], [10.463, 9.689, 13.842], [2.188, 9.146, 13.905], [8.078, 8.826, 13.988], [2.963, 3.155, 13.974], [6.273, 9.889, 15.705], [3.876, 8.38, 15.256], [8.665, 7.503, 18.027], [4.63, 9.498, 17.092], [3.722, 4.826, 12.632], [8.731, 2.242, 19.45], [2.209, 0.602, 15.083], [6.114, 6.728, 15.398], [2.379, 0.623, 19.292], [7.295, 1.192, 15.882], [6.565, 1.163, 17.807], [1.246, 7.289, 13.815], [0.407, 4.961, 15.714], [0.038, 0.654, 15.714], [2.502, 4.343, 15.814], [9.329, 3.643, 14.79]]}, "run_times": ["melt and quench of 2 cells with the learned potential PET-MAD, 64 runs (164 atoms): 4,088 to 6,541 s each on 4 vCPUs (AMD EPYC).", "r²SCAN relaxation in VASP, 127 runs (164 atoms): 902 to 9,894 s each on 16 vCPUs (AMD EPYC, Intel Xeon).", "HSE06 single point in VASP, 4 runs (164 atoms): 1,234 to 2,274 s each on 16 vCPUs (AMD EPYC).", "r²SCAN relaxation in VASP, with no result as it passed its time limit: 24,004 s on 16 vCPUs (AMD EPYC)."]}